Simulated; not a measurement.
{"formula": "RaGdCl5", "space_group": "C2/c", "property": "refractive index and optical absorption", "method": {"name": "r²SCAN+rVV10 by independent particles, moved to HSE06's gap, without excitons, local fields, phonons or spin–orbit coupling", "program": "dft", "known_error": "We have no test on magnets, and in our tests on 54 other crystals with direct gaps over 1.2 eV, it missed the refractive index measured below the gap by 3% on average."}, "notes": ["In a magnet one shift for all transitions is crude, and those within an ion's own shell, which colour many such crystals, are missing. r²SCAN+rVV10 misplaces the f levels of Gd, so the transitions from or to them are unreliable.", "Spin–orbit coupling, which is left out, narrows the band gap by an estimated 0.18 eV, and may move the onsets by as much.", "The onsets rest on HSE06's gap, which is too narrow in such halides, and leave out excitons, which lower a real edge and so take back part of that error. In our tests on five, that gap lay from 1.5 eV under the measured edge of absorption to 0.3 above it.", "The remaining notes are on the crystal's structure and ground state.", "Nearly all the compounds of Ra from which the hull is built are copies of like elements' compounds, so a missing competing phase is likelier than usual.", "The gap of a halide in r²SCAN+rVV10 is typically 25 to 35% too narrow, by our tests.", "With spin–orbit coupling a gap in r²SCAN+rVV10 is usually too narrow, so it needn't be nearer the real one than the gap without.", "r²SCAN+rVV10 can choose the wrong magnetic order, or give one to a crystal that really has none."], "caution": "The crystal's structure or ground state is in some doubt; see the notes after the results.", "structure": {"cell": {"a": 5.588, "b": 19.354, "c": 6.863, "beta": 92.55}, "sites": [["Ra", "4e", 0, 0.1707, 0.25], ["Gd", "4e", 0, 0.4233, 0.25], ["Cl", "4e", 0, 0.8721, 0.25], ["Cl", "8f", 0.0086, 0.3132, 0.998], ["Cl", "8f", 0.2443, 0.47, 0.5931]], "relaxed_in": "r²SCAN+rVV10", "starting_structure": "a guess, made by putting other elements into another crystal's structure, with its cell estimated from like compounds, by learned potentials and a fit to DFT's volumes"}, "values": {"refractive_index_at_long_wavelengths": 1.82, "electronic_permittivity": 3.3, "refractive_index_at_589_nm": 1.84, "refractive_index_at_589_nm_by_polarisation": {"at 43° from c": 1.82, "at 46° from a": 1.85, "along b": 1.85}, "birefringence_at_long_wavelengths": 0.029, "birefringence_at_589_nm": 0.03, "abbe_number": 50, "onset_of_direct_absorption_at_1_per_μm_eV": 5.42, "onset_above_band_gap_eV": 0.15, "onset_of_direct_absorption_at_10_per_μm_eV": 7.25, "direct_absorption_at_589_nm_per_μm": 0, "efficiency_of_an_ideal_solar_cell_0.5_μm_thick_by_direct_absorption_percent": 0.0}, "ground_state": {"method": "r²SCAN+rVV10", "program": "dft", "energy_above_hull_meV_per_atom": 0, "magnetic_order": "ferromagnetic", "kind_of_order_is_decided_in_this_method": false}, "notes_on_the_results": {"notes": ["Every transition is moved up by 1.81 eV, which makes the least direct gap 5.27 eV, as in HSE06. That is also its band gap.", "The transition across r²SCAN+rVV10's least direct gap, at Γ, is weak: its Kane energy 2|p|²/m is 0.18 eV, as a mean over polarisations. That is summed over the 13 transitions within about 0.03 eV of the lowest. The first transition at that point whose mean Kane energy is 1 eV or more lies 2.43 eV higher.", "The polarisations' onsets lie close together: their spread, from where one reaches 1 per μm to where all do, is 0.05 eV.", "Up to 12 eV, the mean ε₂, smoothed by 0.1 eV, has peaks of 0.48 at 6.0 eV and 5.4 at 9.8 eV.", "The remaining notes are on the crystal's structure and ground state.", "The magnetic order is undecided, since the lowest states are too close to rank with confidence."]}, "run_times": {"this_property": ["HSE06 single point with band energies (14 atoms, 15 k-points, bands at 7 k-points, spin-polarised): 53 s on 32 vCPUs (Intel Xeon).", "r²SCAN+rVV10 single point with independent-particle optics, 2 runs (14 atoms, 144 k-points, spin-polarised): 1.9 min (1 k-point for the optics, 64 empty bands) and 14 min (101 empty bands, k·p interpolation between the k-points) on 16 vCPUs (Intel Xeon).", "Together these used 4.7 vCPU-hours."]}}